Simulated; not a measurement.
{"property": "formation energy and charge levels of a defect in a 2D semiconductor or insulator", "host": "monolayer InSe (GaSe type)", "formula": "InSe", "defect": "Na on a site of In beside an adatom of H", "symbol": "Na_In–H_ad", "series": ["Atoms on a site of In, beside an adatom of H, in monolayer InSe, with what is put in changing", "Monolayers with Na on the site of a cation beside H as an adatom, with the host changing"], "method": "Plane-wave PAW DFT in our DFT code, on a free-standing monolayer that repeats only in its plane, with no symmetry and no vibrations. r²SCAN+rVV10 made 102 rough relaxations in a cell of 36 sites at one k-point, from different sites, remade bonds, random moves and net spins, and from the lowest neutral shapes among 120 relaxations in a learned potential. The search had no starts from the learned potential PET-MAD. In 3,051 other cases its starts gave a neutral form over 0.1 eV (4% of a typical gap) below the other first starts' in 1.0%, and such a form of another defect in 2.4%. That test covered only neutral states. r²SCAN+rVV10 relaxed the lowest few at each charge in the main cell of 144 sites at Γ, and HSE06, which has no dispersion here, relaxed the lowest few of those, and each charge's shape at the next. r²SCAN+rVV10 also tried HSE06's lowest. rev-vdW-DF2 relaxed only r²SCAN+rVV10's lowest, or failing that HSE06's. Each of these three functionals has its own lattice, which is held. Forces were brought under 0.025 eV/Å. The charges from −2 to +2 were tried. The screened hybrid is a single point on HSE06's structure. It is r²SCAN with a share of exact exchange that follows the sheet's calculated screening, from 14% at short range to 100% at long range. Spin–orbit coupling is only in the values that name it, which are single points with any moment along the normal. Each listed charge's lowest state in the main cell was tested by our DFT code's search for lower electronic states. A charged cell is corrected to a lone defect by our own form of the dielectric-slab correction (after Komsa and others, Phys. Rev. X 4, 031044), with r²SCAN+rVV10's static polarisabilities and the far atoms' potentials.", "lab_check_and_known_error": "This kind missed its lab check for levels, sites and ionisation energies, and passed it for the type of doping. The levels were measured by tunnelling in Mo and W dichalcogenides on substrates, while these sheets are free, and are themselves uncertain by 0.1 to 0.35 eV. With spin–orbit shifts added, HSE06's one-electron levels missed 21 measured depths by 0.30 eV on average (14% of the gap, against a mark of 10%), mostly by being shallower, and ordered 87% of clearly different pairs rightly. Its charge transition levels missed 12 by 0.29 eV (15%), the screened hybrid's by 0.27 (14%), and both ordered only 55% rightly. HSE06 had the measured type of doping in 24 of 26 cases, and the site, shape or spin in 10 of 14, some of them measured on thicker crystals, and two hosts' ionisation energies missed by 3% on average. Before doubtful measurements were set aside those were 25 of 29, 10 of 15 and, for three hosts, 6%. No formation energy was checked against a measurement. In r²SCAN+rVV10, and mostly in Mo and W dichalcogenides, a cell about twice as large moved formation energies and levels by 0.02 eV on average (under 1% of the mean energy or gap), though a shallow carrier's can move by 0.2. In that functional VASP repeated 49 formation energies to 0.02 eV on average (0.7% of their mean size), and 99 levels to under 0.01 eV (0.3% of the gap). In 59 cases from across this kind, a search with three times the starts found an HSE06 state that was over 0.1 eV lower (4% of a typical gap) at 10 of 195 charges, by up to 0.85 eV, though at none in a Mo or W dichalcogenide.", "definitions": "A defect counts as named while its guests stay near their sites and no other atom leaves its own by most of a bond. Other defects of the same atoms, such as swaps, weren't searched in full. Charge transition levels are thermodynamic, between the lowest shapes and spins found at each charge, and include the weakly screened energy of charging a sheet in vacuum. Of the band gaps, only the screened hybrid's and G₀W₀'s have that energy too, so a level just beyond another method's edge (a negative depth) can be inside a free sheet's gap. The screened hybrid's depths can be a few tenths of an eV too large, as its gap is mostly wider than G₀W₀'s and lacks spin–orbit coupling. A substrate or a dielectric would narrow the gap, and make donors and acceptors shallower. A carrier spreads over the cell if its mean weight on the outer half of the atoms is over 60% of that on all. A charge that is only such a carrier isn't counted, and a method that doesn't hold a charge has no value for its levels. A defect that is positive at mid-gap acts as a donor, and one that is negative as an acceptor, while a neutral one may still be a deep trap. There two charges are given where a level lies within 0.1 eV, and a neutral defect's spread carrier counts as given up. The screening length is 2π times the in-plane polarisability. One-electron levels are Kohn–Sham eigenvalues above that method's valence band, aligned by the far atoms with no charge correction. They're among the ten bands on either side of the last filled one, less those that spread over the cell. Without spin or spin–orbit coupling each holds two electrons. HSE06's solid reservoirs have r²SCAN+rVV10's cells, which are scaled to its own minimum unless they hold layers, chains or molecules. In a limit that is rich in one of the host's elements, the monolayer sets the other's, and no further compound is considered. A method in which the monolayer is unstable against its elements has no such limits. Heights count from the bent sheet, and nearest atoms are in Å from the defect's middle, with z along the normal. Moments are Hirshfeld's. A small v is a vacancy.", "notes": ["In HSE06 and r²SCAN+rVV10 neutral Na_In–H_ad is metastable, since the same atoms are lower as another defect, which is described at the end. No barrier between them was calculated, and no other neutral value is of that form.", "At the charge +2, r²SCAN+rVV10 didn't hold a further hole at the defect.", "In r²SCAN+rVV10 the level to the charge -2 lies well inside the conduction band, and isn't listed."], "host_values": {"lattice_constants_Å": {"HSE06": [4.039], "r²SCAN+rVV10": [4.007], "rev-vdW-DF2": [4.049]}, "bonds_in_HSE06_Å": {"In–Se": [2.65], "In–In": [2.8]}, "band_gap_eV": {"HSE06": 2.27, "screened hybrid": 3.18, "r²SCAN+rVV10": 2.07, "rev-vdW-DF2": 1.46, "r²SCAN+rVV10 with spin–orbit coupling": 2.05, "G₀W₀ from r²SCAN, on HSE06's structure": 3.02}, "valence_band_from_the_vacuum_eV": {"HSE06": -6.43, "screened hybrid": -6.95, "r²SCAN+rVV10": -6.27, "rev-vdW-DF2": -6.16, "r²SCAN+rVV10 with spin–orbit coupling": -6.24}, "static_screening_length_in_r²SCAN+rVV10_Å": 40.1, "carriers_trapped_by_the_perfect_sheet": {"about": "In the same cells and methods, the sheet with no defect was searched for a pair of holes or of electrons that traps itself, from joined atoms and broken bonds, and in HSE06 for a single carrier, from a few distortions. A positive depth means that they are lower trapped than in the band, and a negative one that the state is metastable. No barrier to trapping was calculated, and none of this was checked against a measurement.", "states": [{"carriers": "a hole", "structure_in_HSE06": "No bond is made or broken. The largest moment is 0.09 μB, on Se.", "transition": "(+1/0)", "above_the_valence_band_eV": {"HSE06": -0.24, "screened hybrid": 0.2}}, {"carriers": "two holes", "structure_in_HSE06": "One In lies 1.09 Å outwards from a site of In, with 3 Se at 2.52 Å. One In lies 1.09 Å outwards from a site of In, with 3 Se at 2.52 Å. Those two sites are 2.80 Å apart, one above the other.", "transition": "(+2/0)", "above_the_valence_band_eV": {"HSE06": -0.41, "screened hybrid": -0.05, "r²SCAN+rVV10": -0.74}}]}, "formation_energy_eV_per_formula_unit": {"HSE06": -1.29, "r²SCAN+rVV10": -1.2, "rev-vdW-DF2": -0.89}}, "formation_energy_when_neutral_eV": {"caution": "Some of these results are doubtful; see the notes after them.", "from bcc Na, H₂ gas and solid In (I4/mmm)": {"HSE06": 1.15, "r²SCAN+rVV10": 1.2, "rev-vdW-DF2": 1.02}, "on the two limits": "They are lower bounds, since a guest's own compounds with the host's elements may form first, which can raise them by several eV.", "In-rich, with Na from bcc Na and H from H₂ gas": {"HSE06": 1.15, "r²SCAN+rVV10": 1.2, "rev-vdW-DF2": 1.02}, "Se-rich, with Na from bcc Na and H from H₂ gas": {"HSE06": -0.15, "r²SCAN+rVV10": 0.0, "rev-vdW-DF2": 0.13}, "notes_on_the_results": {"caution": ["At the charge 0 the same atoms were 0.1 eV lower as another defect, in HSE06, which isn't counted."]}}, "energy_to_part_it_into_its_two_neutral_defects_eV": {"HSE06": 1.47, "r²SCAN+rVV10": 1.47, "rev-vdW-DF2": 1.23}, "charge_with_the_Fermi_level_at_mid_gap": {"HSE06": "0 or -1", "screened hybrid": "0 or -1", "r²SCAN+rVV10": "-1", "rev-vdW-DF2": "0"}, "charges_stable_within_the_gap": {"HSE06": [1, 0, -1], "screened hybrid": [1, 0, -1]}, "charge_transition_levels": [{"transition": "(+1/0)", "caution": "Some of these results are doubtful; see the notes after them.", "from_the_vacuum_eV": {"HSE06": -5.65, "screened hybrid": -5.82, "r²SCAN+rVV10": -5.75, "rev-vdW-DF2": -5.71, "r²SCAN+rVV10 with spin–orbit coupling": -5.75}, "above_the_valence_band_eV": {"HSE06": 0.78, "screened hybrid": 1.12, "r²SCAN+rVV10": 0.52, "rev-vdW-DF2": 0.44, "r²SCAN+rVV10 with spin–orbit coupling": 0.49}, "below_the_conduction_band_eV": {"HSE06": 1.49, "screened hybrid": 2.06, "r²SCAN+rVV10": 1.55, "rev-vdW-DF2": 1.02, "r²SCAN+rVV10 with spin–orbit coupling": 1.55}, "notes_on_the_results": {"caution": ["At the charge +1 the same atoms were 0.4 eV lower as another defect, in HSE06, which isn't counted. At the charge 0 the same atoms were 0.1 eV lower as another defect, in HSE06, which isn't counted."]}}, {"transition": "(0/-1)", "caution": "Some of these results are doubtful; see the notes after them.", "from_the_vacuum_eV": {"HSE06": -5.31, "screened hybrid": -5.34, "r²SCAN+rVV10": -5.35, "rev-vdW-DF2": -5.32, "r²SCAN+rVV10 with spin–orbit coupling": -5.35}, "above_the_valence_band_eV": {"HSE06": 1.12, "screened hybrid": 1.6, "r²SCAN+rVV10": 0.92, "rev-vdW-DF2": 0.83, "r²SCAN+rVV10 with spin–orbit coupling": 0.89}, "below_the_conduction_band_eV": {"HSE06": 1.14, "screened hybrid": 1.58, "r²SCAN+rVV10": 1.15, "rev-vdW-DF2": 0.63, "r²SCAN+rVV10 with spin–orbit coupling": 1.15}, "notes_on_the_results": {"caution": ["At the charge 0 the same atoms were 0.1 eV lower as another defect, in HSE06, which isn't counted."]}}], "agreement_of_the_methods": "HSE06, r²SCAN+rVV10 and rev-vdW-DF2 agree on the sign of the formation energy from the elements, and span 0.18 eV, or 15% of the largest. HSE06, screened hybrid, r²SCAN+rVV10 and rev-vdW-DF2 disagree on its charge at mid-gap, though a level lies close to there. From the vacuum, the 4 functionals' (+1/0) levels span 0.17 eV, or 7% of HSE06's gap. From the vacuum, the 4 functionals' (0/-1) levels span 0.04 eV, or 2% of HSE06's gap.", "states": [{"charge": 1, "method": "HSE06", "net_spin_μB": 0, "structure": "One In lies 1.14 Å outwards and 0.21 Å sideways from a site of In, with 3 Se at 2.50 (×2) and 2.53 Å. One Se lies 1.06 Å inwards and 0.28 Å sideways from a site of Se, with 3 In at 2.50 and 2.76 (×2) Å and 1 Na at 3.06 Å. One Na lies 0.27 Å inwards and 0.60 Å sideways from a site of In, with 4 Se at 2.75, 2.79, 2.92 and 3.06 Å and 1 In at 3.62 Å. One H lies 0.95 Å beyond the sheet's outer plane of atoms, in line with a site of Se along the normal, with 1 Se at 1.47 Å. The sheet bends by 0.2 Å across the cell. The Na and the H are 3.75 Å apart.", "Bader_charges_e": ["In +1.09", "Se -0.94", "Na +0.83", "H -0.01"], "one_electron_levels_in_the_gap_eV": {"HSE06": ["2.04: empty, 51% on Se, 49% on In"], "r²SCAN+rVV10 with spin–orbit coupling": ["1.73 (×2): empty"]}, "charge_correction_eV": 0.71, "nearest_atoms": ["In 0.46 -0.49 -2.54", "Se 0.43 1.77 -1.46", "Na 0.72 0.24 1.18", "H -1.61 -1.52 3.53", "Se -1.52 -1.42 2.07", "Se 2.69 -1.60 -2.82", "Se -1.80 -1.59 -2.81", "Se 2.42 -1.46 2.58", "Se 0.42 2.29 2.98", "In -1.82 3.31 -1.03", "In 2.69 3.31 -1.00", "In -1.60 -4.00 1.27", "In -3.80 -0.17 1.37", "In 2.46 3.34 1.80", "In 4.46 -0.32 1.52", "In -1.59 3.33 1.76", "Se 2.42 5.47 -2.50", "Se -1.55 5.48 -2.51", "Se 4.43 2.08 -2.54", "Se -3.57 2.12 -2.61", "In 2.48 -3.73 1.39", "Se -3.61 -4.96 2.61"]}, {"charge": 0, "method": "HSE06", "net_spin_μB": 1, "structure": "One Na lies 0.60 Å outwards and 0.30 Å sideways from a site of In, with 3 Se at 2.70 (×2) and 2.81 Å and 1 In at 3.54 Å. One H lies 1.10 Å beyond the sheet's outer plane of atoms, leaning from its nearest atom, with 1 Se at 1.46 Å. The Na and the H are 3.79 Å apart.", "largest_moments_μB": ["In 0.44", "Se 0.13", "Se 0.13", "Se 0.12", "Na 0.07"], "Bader_charges_e": ["Na +0.82", "H -0.03"], "one_electron_levels_in_the_gap_eV": {"HSE06": ["0.29: up, filled, 52% on Se, 40% on In, 7% on Na", "1.68: down, empty, 47% on In, 44% on Se, 9% on Na"], "r²SCAN+rVV10 with spin–orbit coupling": ["0.05: filled", "0.23: filled", "1.21: empty"]}, "nearest_atoms": ["Na 1.47 0.85 2.07", "H -1.47 -0.85 3.75", "Se -0.95 -0.55 2.41", "Se 1.18 3.38 2.95", "Se 3.52 -0.67 2.95", "In 1.22 0.70 -1.46", "In -3.05 0.80 1.34", "In -0.84 -3.04 1.34", "Se -2.88 -4.02 2.66", "Se -4.92 -0.48 2.66", "In 5.27 0.63 1.57", "In 3.18 4.25 1.57", "In -0.77 4.24 1.52", "In 3.29 -2.79 1.52"], "next_states_found": [{"higher_by_eV": {"HSE06": 0.19}, "net_spin_μB": 1, "structure": "One In lies 2.02 Å outwards and 0.05 Å sideways from a site of In, with 3 Se at 2.67 (×2) and 2.71 Å. One Se lies 1.01 Å inwards and 0.24 Å sideways from a site of Se, with 3 In at 2.66 (×2) and 2.71 Å and 1 Na at 3.20 Å. One Na lies 0.91 Å inwards and 0.32 Å sideways from a site of In, with 5 Se at 2.91 (×2), 3.09 (×2) and 3.20 Å. One H lies 0.98 Å beyond the sheet's outer plane of atoms, in line with a site of Se along the normal, with 1 Se at 1.47 Å. The sheet bends by 0.1 Å across the cell. The Na and the H are 4.21 Å apart."}, {"higher_by_eV": {"HSE06": 0.24}, "net_spin_μB": 1, "structure": "One In lies 2.03 Å outwards and 0.08 Å sideways from a site of In, with 3 Se at 2.66 (×2) and 2.70 Å. One Na lies 0.64 Å inwards and 0.51 Å sideways from a site of In, with 4 Se at 2.84 (×2), 2.96 and 2.98 Å. One H lies 0.88 Å beyond the sheet's outer plane of atoms, in line with a site of Se along the normal, with 1 Se at 1.46 Å. The two sites are 2.80 Å apart, one above the other. The sheet bends by 0.2 Å across the cell. The Na and the H are 3.83 Å apart."}]}, {"charge": -1, "method": "HSE06", "net_spin_μB": 0, "structure": "One In lies 1.93 Å outwards and 0.10 Å sideways from a site of In, with 1 H at 1.72 Å and 3 Se at 2.61 and 2.64 (×2) Å. One Se lies 1.13 Å inwards and 0.42 Å sideways from a site of Se, with 3 In at 2.61 and 2.70 (×2) Å and 1 Na at 3.06 Å. One Na lies 0.29 Å inwards and 0.26 Å sideways from a site of In, with 4 Se at 2.85 (×3) and 3.06 Å. One H lies 2.34 Å beyond the sheet's outer plane of atoms, leaning from its nearest atom, with 1 In at 1.72 Å. The sheet bends by 0.2 Å across the cell. The Na and the H are 6.09 Å apart.", "Bader_charges_e": ["In +1.15", "Se -0.97", "Na +0.84", "H -0.32"], "one_electron_levels_in_the_gap_eV": {"HSE06": ["0.08: filled, 65% on Se, 34% on In", "0.14 (×2): filled, 67% on Se, 32% on In"], "r²SCAN+rVV10 with spin–orbit coupling": ["0.01 (×2): filled", "0.06 (×2): filled", "0.12 (×2): filled", "0.18 (×4): filled"]}, "charge_correction_eV": 0.69, "nearest_atoms": ["In -0.67 0.39 -3.27", "Se 0.90 -0.52 -1.39", "Na -0.53 0.31 1.18", "H -0.21 0.12 -4.90", "Se -2.76 -0.72 2.63", "Se -0.76 2.75 2.63", "Se -0.77 2.99 -2.82", "Se -2.97 -0.83 -2.82", "In 3.37 0.52 -1.06", "In 1.23 -3.18 -1.06", "Se 1.41 -0.82 2.93", "In 3.34 0.38 1.74", "In 1.34 -3.09 1.74", "Se 3.23 -4.15 -2.52", "Se 5.21 -0.73 -2.52", "In -2.70 3.89 1.41", "In -4.72 0.39 1.41", "Se 3.28 2.70 -2.56", "Se -0.69 -4.19 -2.56", "In 1.21 3.90 1.47", "In -2.77 -3.00 1.47", "In -2.75 -3.04 -1.34", "In 1.25 3.90 -1.35", "In -4.80 0.47 -1.40", "In -2.81 3.92 -1.40"], "next_states_found": [{"higher_by_eV": {"HSE06": 0.25}, "net_spin_μB": 0, "structure": "One Na lies 0.77 Å outwards and 0.29 Å sideways from a site of In, with 3 Se at 2.72 (×2) and 2.83 Å and 1 In at 3.20 Å. One H lies 1.09 Å beyond the sheet's outer plane of atoms, leaning from its nearest atom, with 1 Se at 1.47 Å. The sheet bends by 0.1 Å across the cell. The Na and the H are 3.95 Å apart."}]}], "lowest_neutral_shapes_of_the_search": [{"method": "r²SCAN+rVV10, roughly, in the small cell", "above_the_lowest_eV": 0.0, "net_spin_μB": 1, "structure": "One Na lies 0.45 Å sideways from a site of In, with 3 Se at 2.70 (×2) and 2.80 Å and 3 In at 3.15 and 3.60 (×2) Å. One H lies 1.09 Å beyond the sheet's outer plane of atoms, leaning from its nearest atom, with 1 Se at 1.47 Å. The Na and the H are 3.85 Å apart."}, {"method": "r²SCAN+rVV10, roughly, in the small cell", "above_the_lowest_eV": 0.06, "net_spin_μB": 1, "structure": "One In lies 2.12 Å outwards from a site of In, with 3 Se at 2.68 (×2) and 2.70 Å. One Se lies 0.99 Å inwards and 0.32 Å sideways from a site of Se, with 3 In at 2.65, 2.67 and 2.70 Å and 1 Na at 3.14 Å. One Na lies 0.96 Å inwards and 0.32 Å sideways from a site of In, with 5 Se at 2.90 (×2), 2.95, 2.98 and 3.14 Å. One H lies 0.92 Å beyond the sheet's outer plane of atoms, in line with a site of Se along the normal, with 1 Se at 1.47 Å. The Na and the H are 4.02 Å apart."}, {"method": "r²SCAN+rVV10, roughly, in the small cell", "above_the_lowest_eV": 0.13, "net_spin_μB": 1, "structure": "One Na lies 0.16 Å inwards and 0.12 Å sideways from a site of In, with 1 H at 2.25 Å, 3 Se at 2.75, 2.78 and 3.19 Å and 1 In at 3.07 Å. One H lies 1.74 Å outwards and 1.29 Å sideways from a site of In, with 1 Se at 1.48 Å and 1 Na at 2.25 Å. The Na and the H are 2.25 Å apart."}, {"method": "r²SCAN+rVV10, roughly, in the small cell", "above_the_lowest_eV": 0.4, "net_spin_μB": 1, "structure": "One In lies 2.10 Å outwards and 0.05 Å sideways from a site of In, with 1 H at 1.71 Å and 3 Se at 2.60, 2.62 and 2.65 Å. One Na lies 0.83 Å inwards and 0.35 Å sideways from a site of In, with 4 Se at 2.83 (×2) and 2.90 (×2) Å. One H lies 2.52 Å beyond the sheet's outer plane of atoms, leaning from its nearest atom, with 1 In at 1.71 Å. The two sites are 2.78 Å apart, one above the other. The Na and the H are 5.73 Å apart."}], "the_same_neutral_atoms_as_another_defect": {"lower_by_eV": {"HSE06": 0.15, "r²SCAN+rVV10": 0.29}, "method": "HSE06", "net_spin_μB": 1, "structure": "One Na lies 1.46 Å beyond the sheet's outer plane of atoms, in line with a site of In along the normal, with 3 Se at 2.77 (×2) and 3.05 Å. One H lies 0.10 Å outwards and 1.26 Å sideways from a site of In, with 1 Se at 1.48 Å. From it, that site's other neighbours are 1 In at 3.05 Å and 2 Se at 3.09 and 3.52 Å. The Na and the H are 3.01 Å apart."}, "run_times": ["r²SCAN+rVV10 single point in our DFT code (36 atoms): 12 s on 4 vCPUs (AMD EPYC).", "r²SCAN+rVV10 rough relaxations of the search, up to eight in turn, in our DFT code, 17 runs (37 atoms): 115 to 4,847 s each on 4 vCPUs (AMD EPYC 9755).", "relaxations with a learned potential, and not DFT (37 atoms): 8 s on one shared H100.", "r²SCAN+rVV10 single point in our DFT code, 4 runs (144 to 145 atoms): 93 to 247 s each on 16 vCPUs (AMD EPYC, AMD EPYC 9755).", "r²SCAN+rVV10 relaxation in our DFT code, in which at least one calculation stopped for want of memory, 12 runs (145 atoms): 198 to 859 s each on 16 vCPUs (AMD EPYC 9755, Intel Xeon 6975P-C).", "r²SCAN+rVV10 relaxation in our DFT code, 12 runs (145 atoms): 25 to 51 s each on one H100.", "r²SCAN+rVV10 relaxation in our DFT code, 5 runs (145 atoms): 500 to 616 s each on 16 vCPUs (AMD EPYC 9755).", "HSE06 single point in our DFT code (144 atoms): 19 s on one H100.", "HSE06 relaxation in our DFT code, 14 runs (145 atoms): 22 to 88 s each on one H100.", "r²SCAN+rVV10 search for a lower electronic state in our DFT code, in which at least one calculation stopped for want of memory, 5 runs (145 atoms): 288 to 486 s each on 16 vCPUs (AMD EPYC 9755).", "r²SCAN+rVV10 search for a lower electronic state in our DFT code, 5 runs (145 atoms): 19 to 30 s each on one H100.", "HSE06 search for a lower electronic state in our DFT code, 4 runs (145 atoms): 70 to 102 s each on one H100.", "screened hybrid single point in our DFT code (144 atoms): 60 s on one H200.", "screened hybrid single point with a search for a lower electronic state in our DFT code, 3 runs (145 atoms): 94 to 220 s each on one H100.", "rev-vdW-DF2 single point in our DFT code (144 atoms): 96 s on 16 vCPUs (AMD EPYC).", "rev-vdW-DF2 relaxation with a search for a lower electronic state in our DFT code, 3 runs (145 atoms): 271 to 1,197 s each on 16 vCPUs (AMD EPYC 9755, Intel Xeon 6975P-C).", "r²SCAN+rVV10 spin–orbit single point in our DFT code (144 atoms): 19 s on one H200.", "r²SCAN+rVV10 spin–orbit single point with a search for a lower electronic state in our DFT code, 3 runs (145 atoms): 20 to 68 s each on one H100.", "r²SCAN+rVV10 single point in our DFT code, in which at least one calculation stopped for want of memory (145 atoms): 246 s on 16 vCPUs (AMD EPYC 9755).", "r²SCAN+rVV10 single point in our DFT code (145 atoms): 18 s on one H100."]}